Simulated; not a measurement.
{"formula": "Mo9Se11", "space_group": "Cmcm", "property": "surface energy and work function", "of": {"face": "(1 1 0)", "termination": "Se, with Mo at 0.46 Å, 2 Se at 0.58 Å, Se at 1.17 Å, 2 Mo at 1.98 Å and 2 Mo at 2.66 Å beneath it as cut"}, "method": {"name": "r²SCAN on a slab", "program": "dft", "known_error": "In our r²SCAN tests on four faces of Fe and Ni, work functions were 0.25 to 1.0 eV too low, and Fe's mean surface energy matched measurement; other magnets' are untested."}, "notes": ["The slab was started in the crystal's magnetic order, and no other was tried at the face.", "The surface stress is rough: in our test on one face of a metal, it went from 0.8 to 1.9 N/m with the mesh and the thickness.", "The cut isn't flat, but goes round some atoms.", "The cut breaks 6.0 Mo–Se (2.62 to 2.66 Å) bonds per nm², for the two new faces together.", "The slab is bare and stoichiometric. A learned potential (PET-OMat) chose its cut and starting positions, from which r²SCAN relaxed it. A reconstruction may have been missed, and no other thickness was tried.", "The remaining notes are on the crystal's structure and ground state.", "A real form can lie above another if it is made at high pressure or temperature. DFT can also misrank two forms, as r²SCAN puts rutile above anatase, and hcp Co above bcc."], "caution": "The crystal's structure or ground state is in some doubt; see the notes after the results.", "values": {"surface_energy_J_per_m2": 0.42, "work_function_eV": 5.57, "tensile_surface_stress_averaged_over_directions_N_per_m": 0.2, "outer_atoms_move_out_from_slab_middle_A": {"Se": -0.22}}, "structure": {"cell": {"a": 12.064, "b": 13.185, "c": 11.221}, "sites": [["Mo", "4c", 0, 0.1462, 0.25], ["Mo", "8f", 0, 0.3202, 0.13], ["Mo", "8g", 0.1881, 0.3788, 0.25], ["Mo", "16h", 0.1898, 0.2071, 0.1302], ["Se", "4c", 0, 0.4879, 0.25], ["Se", "8f", 0, 0.1495, 0.019], ["Se", "8g", 0.1442, 0.763, 0.25], ["Se", "8g", 0.1779, 0.0395, 0.25], ["Se", "16h", 0.1735, 0.3803, 0.0195]], "relaxed_in": "r²SCAN", "starting_structure": "a calculated one from the Materials Project", "slab": {"atoms": 80, "thickness_A": 17.8, "surface_cell": {"a": 8.94, "b": 11.22, "gamma": 90.0}}}, "ground_state": {"method": "r²SCAN", "program": "dft", "energy_above_hull_meV_per_atom": 60, "magnetic_order": "antiferromagnetic", "kind_of_order_is_decided_in_this_method": false}, "notes_on_the_results": {"notes": ["Another cut of this face gives 0.43 J/m².", "The remaining notes are on the crystal's structure and ground state.", "Another structure of this formula, a measured one (COD 4327371) in space group P6_3/m, lies 8 meV per atom below the crystal.", "The magnetic order is undecided, since the lowest states are too close to rank with confidence. DFT often gives a metal weak moments that the real one lacks, so this one's may not be real."]}, "run_times": {"this_property": ["The learned potential PET-OMat, first guess at the structure, which DFT may not use (40 atoms): 9 s on 4 vCPUs (AMD EPYC).", "The learned potential PET-OMat, screening and relaxations of candidate slabs, 3 runs (at most 96 atoms): from 62 s (1 face) to 4.8 min (7 faces) on 16 vCPUs (AMD EPYC), summing to 7.6 min.", "r²SCAN relaxation in a fixed cell, 6 runs (spin-polarised, cell with vacuum): from 4.3 min (40 atoms, 25 k-points, 10 steps) to 47 min (80 atoms, 20 k-points, 15 steps) on 16 vCPUs, summing to 1.7 h.", "r²SCAN single point, 12 runs: from 66 s (40 atoms, 250 k-points) to 14 min (80 atoms, 35 k-points, spin-polarised, cell with vacuum) on 16 vCPUs (AMD EPYC), summing to 59 min.", "Together these used 45 vCPU-hours.", "These runs were for 4 cuts of its faces together."]}}